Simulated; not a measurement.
{"material": "amorphous Sc₀.₇Tb₀.₃O₁.₅ on SiGe", "family": "amorphous insulators on silicon, germanium and other cubic channels", "design": {"channel": "SiGe", "host": "Sc", "guest": "Tb", "share": 0.3, "nitrogen": 0}, "what": "one periodic stack of amorphous Sc₀.₇Tb₀.₃O₁.₅ and SiGe(001), with two interfaces", "formula": "Sc35Tb15Ge44O91Si44", "method": "A stack is periodic, with two abrupt interfaces on SiGe(001), and has no native oxide, interlayer, hydrogen or fixed charge. The insulator has just enough extra anions to take the electrons of the faces' cut bonds. The channel is an unstrained, ordered cell of eight atoms, and not a random alloy. The insulator was melted and quenched between the faces by the learned potential PET-MAD, with every mass set to 25 u, under restraints that keep the channel whole, its back bonds free of anions, the anions apart and the film unpolarised. Then r²SCAN relaxed it for up to about eight steps at one k-point, with the channel's inner planes held, and lined up the two sides by the potentials at their atoms. The insulator's edges are medians over 6 cells of the glass alone, which PET-MAD quenched and r²SCAN relaxed. They are from PBE0 with 1/ε∞ of exact exchange, in one snapshot of PET-MAD's zero-point and 300 K vibrations. The channel's edges are HSE06's at r²SCAN's lattice, with the valence edge raised as spin–orbit coupling raises r²SCAN's. The code is our DFT code, but for the channel's lattice and spin–orbit shift and the glass's ε∞, which are VASP's.", "check_against_measurements": {"summary": "This method failed its check, against internal photoemission from one group on 12 channels and photoemission from seven groups on silicon. Between channels, a change in the insulator's conduction edge over the channel's valence edge was 0.68 eV off (root mean square), where 0.5 was allowed and predicting no change gives 0.70. A change of insulator was 0.69 eV off for electrons, against 0.64, and 0.87 for holes, against 0.92. Without silica, both were about twice as far off as predicting no change. Against internal photoemission, the conduction edges of insulators other than silica lay 0.5 eV too low on silicon, on average, and 0.5 eV too high on germanium. Barriers for holes were 0.7 eV too high on average, and Al₂O₃'s and HfO₂'s on silicon 0.9 to 2.3 eV too high. Nine of the alloy channels weren't compared, SiGe among them. The channel's gap, which the barrier for electrons subtracts, is unchecked, as are the density, the permittivity and the bonds.", "properties": {}}, "known_limit": "Where our DFT code holds a lanthanide's 4f shell in the core, it uses pslibrary's PAW files with an added f projector. That projector was set by agreement with VASP, so a repeat in VASP isn't wholly independent.", "caveats": ["The potential feels no long-range field, and it sets where the ions near the interface end up, and so the interface's dipole. Melting eight pairs again in r²SCAN moved their mean barriers by up to 0.7 eV, and the standard errors leave that out.", "A stack has a gap if r²SCAN gives it over 0.3 eV at its one k-point. The others are averaged in, and the mean is unsound if they are the majority.", "The learned potential treated Tb as Y. DFT has Tb with its 4f shell in the core, so the edges leave out any 4f levels.", "By our own rule, a cell is partly crystallised if its cations' strongest Bragg peak is over half a perfect crystal's. Glassy ones have 0.15 to 0.4 of it, and some lie between.", "The hybrid's gaps of these glasses can miss those of real films by about 2 eV either way. Silica's is 9.9 eV against a measured 8.9 (Afanas'ev and Stesmans, 2000)."], "this_stack": {"electron_barrier_ev": 2.26, "hole_barrier_ev": 2.592, "r2scan_gap_at_one_k_point_ev": 1.228}, "mean_of_all_stacks": {"electron_barrier_ev": 2.136, "hole_barrier_ev": 2.717, "percent_with_a_gap": 80.0}, "partly_crystallised": false, "strongest_bragg_peak_of_the_cations": 0.297, "mean_atom_of_the_channel_faces": {"bonds_to_insulator_anions": 2.062, "bonds_to_insulator_cations": 0.0, "bonds_along_the_face": 0.0, "share_with_under_four_bonds": 0.062}, "largest_force_left_ev_angstrom": 0.11, "quench_ps": 14.1, "structure_from_learned_potential": {"lattice_angstrom": [[11.106, 0.0, 0.0], [0.0, 11.106, 0.0], [0.0, 0.0, 30.887]], "sites_fractional": [["Si", 0.0463, 0.9961, 0.4566], ["Ge", 0.3056, 0.3272, 0.4403], ["Si", 0.0328, 0.517, 0.4594], ["Ge", 0.2421, 0.7449, 0.4691], ["Si", 0.5311, 0.028, 0.4445], ["Ge", 0.7542, 0.2279, 0.4512], ["Si", 0.5511, 0.4812, 0.4608], ["Ge", 0.7189, 0.742, 0.4503], ["Si", 0.1227, 0.3934, 0.4046], ["Ge", 0.3904, 0.1428, 0.4028], ["Si", 0.1382, 0.8593, 0.4079], ["Ge", 0.3544, 0.6354, 0.4092], ["Si", 0.643, 0.3689, 0.4056], ["Ge", 0.9056, 0.1148, 0.4105], ["Si", 0.6197, 0.8792, 0.4011], ["Ge", 0.8853, 0.6252, 0.4129], ["Si", 0.0075, 0.2518, 0.3621], ["Ge", 0.2495, 0.0037, 0.3623], ["Si", 0.0034, 0.7498, 0.3625], ["Ge", 0.2467, 0.5071, 0.3577], ["Si", 0.5141, 0.2589, 0.358], ["Ge", 0.758, 0.0052, 0.3615], ["Si", 0.4984, 0.7457, 0.3607], ["Ge", 0.757, 0.5062, 0.3621], ["Si", 0.1223, 0.125, 0.3146], ["Ge", 0.3778, 0.375, 0.3146], ["Si", 0.1223, 0.625, 0.3146], ["Ge", 0.3778, 0.875, 0.3146], ["Si", 0.6223, 0.125, 0.3146], ["Ge", 0.8778, 0.375, 0.3146], ["Si", 0.6223, 0.625, 0.3146], ["Ge", 0.8778, 0.875, 0.3146], ["Si", 0.0027, 0.0, 0.2697], ["Ge", 0.2472, 0.25, 0.2697], ["Si", 0.0027, 0.5, 0.2697], ["Ge", 0.2472, 0.75, 0.2697], ["Si", 0.5027, 0.0, 0.2697], ["Ge", 0.7472, 0.25, 0.2697], ["Si", 0.5027, 0.5, 0.2697], ["Ge", 0.7472, 0.75, 0.2697], ["Si", 0.1223, 0.375, 0.2247], ["Ge", 0.3778, 0.125, 0.2247], ["Si", 0.1223, 0.875, 0.2247], ["Ge", 0.3778, 0.625, 0.2247], ["Si", 0.6223, 0.375, 0.2247], ["Ge", 0.8778, 0.125, 0.2247], ["Si", 0.6223, 0.875, 0.2247], ["Ge", 0.8778, 0.625, 0.2247], ["Si", 0.0027, 0.25, 0.1798], ["Ge", 0.2472, 0.0, 0.1798], ["Si", 0.0027, 0.75, 0.1798], ["Ge", 0.2472, 0.5, 0.1798], ["Si", 0.5027, 0.25, 0.1798], ["Ge", 0.7472, 0.0, 0.1798], ["Si", 0.5027, 0.75, 0.1798], ["Ge", 0.7472, 0.5, 0.1798], ["Si", 0.1223, 0.125, 0.1348], ["Ge", 0.3778, 0.375, 0.1348], ["Si", 0.1223, 0.625, 0.1348], ["Ge", 0.3778, 0.875, 0.1348], ["Si", 0.6223, 0.125, 0.1348], ["Ge", 0.8778, 0.375, 0.1348], ["Si", 0.6223, 0.625, 0.1348], ["Ge", 0.8778, 0.875, 0.1348], ["Si", 0.0003, 0.0014, 0.0879], ["Ge", 0.2435, 0.2524, 0.0888], ["Si", 0.0082, 0.4925, 0.0908], ["Ge", 0.2471, 0.7476, 0.092], ["Si", 0.5083, 0.9944, 0.0917], ["Ge", 0.7491, 0.2494, 0.0849], ["Si", 0.508, 0.4952, 0.0878], ["Ge", 0.7495, 0.743, 0.0872], ["Si", 0.1015, 0.3575, 0.0424], ["Ge", 0.3878, 0.1248, 0.05], ["Si", 0.1151, 0.8626, 0.0472], ["Ge", 0.3741, 0.6196, 0.0485], ["Si", 0.6233, 0.3763, 0.0362], ["Ge", 0.8837, 0.1232, 0.0368], ["Si", 0.6118, 0.862, 0.0439], ["Ge", 0.8872, 0.6128, 0.0446], ["Si", 0.9628, 0.2418, 0.9742], ["Ge", 0.2728, 0.971, 0.0129], ["Si", 0.0223, 0.7198, 0.9989], ["Ge", 0.2245, 0.5088, 0.0077], ["Si", 0.5134, 0.2218, 0.9976], ["Ge", 0.7208, 0.9993, 0.998], ["Si", 0.4712, 0.7506, 0.9996], ["Ge", 0.7833, 0.484, 0.9902], ["O", 0.7037, 0.0432, 0.8607], ["O", 0.3134, 0.2458, 0.7826], ["Sc", 0.8876, 0.3839, 0.5518], ["O", 0.5065, 0.2015, 0.8524], ["O", 0.0737, 0.8634, 0.6978], ["O", 0.5188, 0.4573, 0.6818], ["O", 0.7418, 0.5149, 0.7501], ["O", 0.4811, 0.5002, 0.7639], ["Sc", 0.5174, 0.8657, 0.7309], ["O", 0.737, 0.7655, 0.5881], ["O", 0.8729, 0.8283, 0.8753], ["Sc", 0.139, 0.3944, 0.6554], ["O", 0.4169, 0.952, 0.8887], ["Sc", 0.6824, 0.1284, 0.7138], ["O", 0.0017, 0.2211, 0.5593], ["Sc", 0.4064, 0.5794, 0.7089], ["Sc", 0.7141, 0.908, 0.8062], ["O", 0.2246, 0.8993, 0.8143], ["Sc", 0.2487, 0.6697, 0.8097], ["O", 0.1903, 0.0621, 0.665], ["O", 0.7547, 0.079, 0.7719], ["O", 0.0608, 0.6928, 0.8372], ["O", 0.3664, 0.8502, 0.9846], ["Sc", 0.2942, 0.8549, 0.9183], ["O", 0.6364, 0.964, 0.6958], ["O", 0.129, 0.6253, 0.9831], ["Sc", 0.8233, 0.4296, 0.8245], ["Tb", 0.5764, 0.9393, 0.5447], ["Tb", 0.6243, 0.6332, 0.5458], ["O", 0.0821, 0.2546, 0.8229], ["Sc", 0.6523, 0.1915, 0.8143], ["O", 0.7555, 0.2798, 0.5888], ["Tb", 0.1391, 0.6538, 0.5771], ["Sc", 0.0807, 0.069, 0.5438], ["O", 0.8073, 0.5345, 0.6629], ["O", 0.9602, 0.7201, 0.5573], ["O", 0.7271, 0.3015, 0.6906], ["Tb", 0.5444, 0.0881, 0.9056], ["O", 0.1259, 0.6184, 0.4772], ["Sc", 0.0606, 0.1542, 0.6988], ["Sc", 0.3987, 0.185, 0.6065], ["O", 0.9227, 0.1334, 0.937], ["O", 0.2811, 0.5211, 0.564], ["O", 0.6352, 0.1153, 0.4669], ["O", 0.9988, 0.0527, 0.861], ["O", 0.611, 0.7977, 0.847], ["O", 0.5432, 0.5684, 0.8729], ["O", 0.9248, 0.6954, 0.731], ["O", 0.2745, 0.538, 0.6635], ["Sc", 0.4455, 0.8642, 0.83], ["O", 0.9192, 0.8938, 0.7868], ["O", 0.1299, 0.8932, 0.9021], ["O", 0.8373, 0.249, 0.8383], ["O", 0.6437, 0.3778, 0.8097], ["O", 0.2568, 0.8006, 0.6094], ["O", 0.962, 0.4894, 0.789], ["O", 0.0403, 0.6883, 0.6371], ["Sc", 0.2008, 0.8988, 0.7466], ["O", 0.7123, 0.9384, 0.9438], ["O", 0.4696, 0.1665, 0.662], ["O", 0.2261, 0.1645, 0.889], ["O", 0.8093, 0.7921, 0.6684], ["Sc", 0.9872, 0.2748, 0.877], ["Tb", 0.4241, 0.3727, 0.8191], ["O", 0.3592, 0.9595, 0.7302], ["O", 0.3404, 0.4073, 0.882], ["O", 0.956, 0.7608, 0.956], ["O", 0.7759, 0.5729, 0.9419], ["Sc", 0.338, 0.1114, 0.5069], ["O", 0.0889, 0.2685, 0.946], ["O", 0.6054, 0.6205, 0.4659], ["O", 0.042, 0.4625, 0.5887], ["O", 0.9464, 0.442, 0.8789], ["Tb", 0.6021, 0.6203, 0.8037], ["Sc", 0.7557, 0.6564, 0.7092], ["Sc", 0.6949, 0.9012, 0.6357], ["Tb", 0.1282, 0.3805, 0.7689], ["O", 0.1593, 0.0697, 0.4795], ["O", 0.56, 0.2159, 0.7512], ["Sc", 0.8687, 0.6502, 0.6126], ["Tb", 0.9468, 0.634, 0.8978], ["O", 0.8856, 0.052, 0.683], ["Tb", 0.8827, 0.1421, 0.6146], ["O", 0.5089, 0.3366, 0.5931], ["O", 0.5445, 0.9599, 0.7903], ["O", 0.6135, 0.1208, 0.981], ["O", 0.9705, 0.9579, 0.5003], ["Sc", 0.0853, 0.6612, 0.6984], ["O", 0.2018, 0.7092, 0.747], ["O", 0.052, 0.4831, 0.7046], ["O", 0.486, 0.7704, 0.5491], ["O", 0.4937, 0.133, 0.5477], ["O", 0.4515, 0.9733, 0.4843], ["O", 0.5248, 0.5892, 0.6054], ["O", 0.562, 0.4311, 0.5095], ["Sc", 0.4367, 0.7631, 0.6125], ["O", 0.4844, 0.7292, 0.6875], ["O", 0.1941, 0.2847, 0.7054], ["O", 0.3173, 0.7078, 0.8804], ["Sc", 0.2826, 0.3032, 0.9274], ["Tb", 0.1744, 0.3575, 0.551], ["O", 0.2677, 0.3186, 0.6131], ["Sc", 0.3952, 0.5631, 0.9079], ["O", 0.9976, 0.4299, 0.4991], ["Sc", 0.1352, 0.9126, 0.6373], ["O", 0.4071, 0.4829, 0.4431], ["O", 0.1159, 0.0666, 0.7585], ["Sc", 0.6131, 0.2745, 0.5435], ["O", 0.4254, 0.7282, 0.7893], ["Sc", 0.3859, 0.4706, 0.613], ["Sc", 0.8668, 0.8631, 0.5488], ["O", 0.3049, 0.4669, 0.9606], ["Sc", 0.9242, 0.6609, 0.7942], ["O", 0.7715, 0.2885, 0.5038], ["Sc", 0.8897, 0.3908, 0.7039], ["O", 0.9568, 0.2625, 0.7433], ["O", 0.3008, 0.2909, 0.4964], ["O", 0.757, 0.0008, 0.5832], ["O", 0.7944, 0.6119, 0.8413], ["O", 0.7758, 0.5172, 0.5733], ["Sc", 0.1074, 0.0673, 0.9207], ["O", 0.8692, 0.354, 0.9714], ["O", 0.5087, 0.6875, 0.9538], ["Tb", 0.6628, 0.4211, 0.6318], ["O", 0.686, 0.7687, 0.7595], ["Tb", 0.6609, 0.7012, 0.9053], ["Tb", 0.3526, 0.1563, 0.7153], ["Tb", 0.2278, 0.1153, 0.8213], ["Sc", 0.6076, 0.3908, 0.7367], ["O", 0.5274, 0.9163, 0.6132], ["O", 0.4427, 0.2377, 0.9518], ["Sc", 0.9015, 0.8869, 0.7154], ["O", 0.2508, 0.1102, 0.5612], ["O", 0.9835, 0.2817, 0.6565], ["O", 0.2577, 0.4989, 0.8017], ["O", 0.2356, 0.0273, 0.9621], ["Tb", 0.9392, 0.1214, 0.7928], ["Sc", 0.0436, 0.8755, 0.8438], ["O", 0.7262, 0.8078, 0.5036], ["O", 0.0094, 0.9744, 0.5924], ["Sc", 0.8371, 0.9895, 0.8986]]}, "structure_after_r2scan": {"lattice_angstrom": [[11.106, 0.0, 0.0], [0.0, 11.106, 0.0], [0.0, 0.0, 30.887]], "sites_fractional": [["Si", 0.0409, 0.9931, 0.4549], ["Ge", 0.3009, 0.3278, 0.4404], ["Si", 0.0279, 0.5174, 0.4591], ["Ge", 0.2401, 0.7388, 0.4686], ["Si", 0.5221, 0.0296, 0.4432], ["Ge", 0.7476, 0.2266, 0.4513], ["Si", 0.5425, 0.4765, 0.4598], ["Ge", 0.7078, 0.7402, 0.4489], ["Si", 0.1207, 0.3932, 0.4049], ["Ge", 0.3837, 0.1463, 0.4023], ["Si", 0.1367, 0.8588, 0.4065], ["Ge", 0.3446, 0.653, 0.4049], ["Si", 0.6404, 0.3676, 0.4049], ["Ge", 0.9017, 0.1155, 0.4103], ["Si", 0.6148, 0.8806, 0.4006], ["Ge", 0.8798, 0.627, 0.414], ["Si", 0.0066, 0.252, 0.3617], ["Ge", 0.2487, 0.0031, 0.3618], ["Si", 0.0014, 0.7489, 0.362], ["Ge", 0.2474, 0.5069, 0.358], ["Si", 0.5121, 0.2581, 0.3576], ["Ge", 0.7563, 0.0041, 0.3611], ["Si", 0.4973, 0.748, 0.3595], ["Ge", 0.7562, 0.5054, 0.362], ["Si", 0.1223, 0.125, 0.3146], ["Ge", 0.3778, 0.375, 0.3146], ["Si", 0.1223, 0.625, 0.3146], ["Ge", 0.3778, 0.875, 0.3146], ["Si", 0.6223, 0.125, 0.3146], ["Ge", 0.8778, 0.375, 0.3146], ["Si", 0.6223, 0.625, 0.3146], ["Ge", 0.8778, 0.875, 0.3146], ["Si", 0.0027, 0.0, 0.2697], ["Ge", 0.2472, 0.25, 0.2697], ["Si", 0.0027, 0.5, 0.2697], ["Ge", 0.2472, 0.75, 0.2697], ["Si", 0.5027, 0.0, 0.2697], ["Ge", 0.7472, 0.25, 0.2697], ["Si", 0.5027, 0.5, 0.2697], ["Ge", 0.7472, 0.75, 0.2697], ["Si", 0.1223, 0.375, 0.2247], ["Ge", 0.3778, 0.125, 0.2247], ["Si", 0.1223, 0.875, 0.2247], ["Ge", 0.3778, 0.625, 0.2247], ["Si", 0.6223, 0.375, 0.2247], ["Ge", 0.8778, 0.125, 0.2247], ["Si", 0.6223, 0.875, 0.2247], ["Ge", 0.8778, 0.625, 0.2247], ["Si", 0.0027, 0.25, 0.1798], ["Ge", 0.2472, 0.0, 0.1798], ["Si", 0.0027, 0.75, 0.1798], ["Ge", 0.2472, 0.5, 0.1798], ["Si", 0.5027, 0.25, 0.1798], ["Ge", 0.7472, 0.0, 0.1798], ["Si", 0.5027, 0.75, 0.1798], ["Ge", 0.7472, 0.5, 0.1798], ["Si", 0.1223, 0.125, 0.1348], ["Ge", 0.3778, 0.375, 0.1348], ["Si", 0.1223, 0.625, 0.1348], ["Ge", 0.3778, 0.875, 0.1348], ["Si", 0.6223, 0.125, 0.1348], ["Ge", 0.8778, 0.375, 0.1348], ["Si", 0.6223, 0.625, 0.1348], ["Ge", 0.8778, 0.875, 0.1348], ["Si", 0.9975, 0.0034, 0.0879], ["Ge", 0.241, 0.2542, 0.0894], ["Si", 0.0052, 0.4948, 0.0907], ["Ge", 0.2461, 0.7487, 0.0925], ["Si", 0.5043, 0.9967, 0.0912], ["Ge", 0.7471, 0.2502, 0.0842], ["Si", 0.5069, 0.4965, 0.0885], ["Ge", 0.7473, 0.7452, 0.0873], ["Si", 0.0976, 0.3569, 0.0428], ["Ge", 0.3804, 0.1253, 0.049], ["Si", 0.1111, 0.8627, 0.048], ["Ge", 0.3727, 0.6191, 0.049], ["Si", 0.6172, 0.3767, 0.0356], ["Ge", 0.8771, 0.1216, 0.0352], ["Si", 0.6055, 0.8613, 0.0433], ["Ge", 0.8837, 0.6158, 0.0441], ["Si", 0.9488, 0.2431, 0.9738], ["Ge", 0.2628, 0.9726, 0.0127], ["Si", 0.0239, 0.7186, 0.9992], ["Ge", 0.2234, 0.5065, 0.0099], ["Si", 0.5046, 0.2221, 0.9969], ["Ge", 0.7087, 0.9996, 0.9967], ["Si", 0.461, 0.7534, 0.9996], ["Ge", 0.7747, 0.488, 0.9908], ["O", 0.6808, 0.0451, 0.8582], ["O", 0.2781, 0.2471, 0.7823], ["Sc", 0.8787, 0.3875, 0.5525], ["O", 0.4782, 0.1995, 0.8512], ["O", 0.0588, 0.856, 0.6971], ["O", 0.4846, 0.4648, 0.6805], ["O", 0.7037, 0.5305, 0.751], ["O", 0.4472, 0.5065, 0.7637], ["Sc", 0.4963, 0.8705, 0.728], ["O", 0.7187, 0.7698, 0.5863], ["O", 0.8549, 0.829, 0.8769], ["Sc", 0.1161, 0.3958, 0.6549], ["O", 0.3944, 0.9477, 0.8885], ["Sc", 0.6233, 0.1425, 0.7093], ["O", 0.9898, 0.2209, 0.5581], ["Sc", 0.3663, 0.5953, 0.712], ["Sc", 0.687, 0.9171, 0.8018], ["O", 0.1974, 0.8936, 0.811], ["Sc", 0.2254, 0.6717, 0.8103], ["O", 0.1708, 0.0612, 0.6629], ["O", 0.7179, 0.0934, 0.7675], ["O", 0.0347, 0.6923, 0.8331], ["O", 0.3561, 0.8525, 0.9852], ["Sc", 0.2717, 0.8524, 0.9191], ["O", 0.618, 0.9673, 0.6935], ["O", 0.1364, 0.6296, 0.9864], ["Sc", 0.7902, 0.4293, 0.8274], ["Tb", 0.5651, 0.9368, 0.5432], ["Tb", 0.6084, 0.6318, 0.5442], ["O", 0.0524, 0.2508, 0.8221], ["Sc", 0.6231, 0.1951, 0.8126], ["O", 0.741, 0.2837, 0.5891], ["Tb", 0.122, 0.6501, 0.5774], ["Sc", 0.0703, 0.0696, 0.542], ["O", 0.7871, 0.5388, 0.6636], ["O", 0.942, 0.7173, 0.5562], ["O", 0.6965, 0.3087, 0.6918], ["Tb", 0.5215, 0.0869, 0.9047], ["O", 0.1243, 0.6172, 0.4766], ["Sc", 0.039, 0.1512, 0.6972], ["Sc", 0.3905, 0.1854, 0.6072], ["O", 0.9038, 0.1408, 0.9346], ["O", 0.2681, 0.5181, 0.5667], ["O", 0.6293, 0.1128, 0.4656], ["O", 0.9753, 0.0535, 0.8593], ["O", 0.591, 0.8054, 0.8441], ["O", 0.5253, 0.5778, 0.8728], ["O", 0.9055, 0.6981, 0.7311], ["O", 0.243, 0.5453, 0.6638], ["Sc", 0.4239, 0.8686, 0.8288], ["O", 0.8851, 0.9065, 0.785], ["O", 0.1153, 0.8999, 0.8967], ["O", 0.8072, 0.2486, 0.838], ["O", 0.6146, 0.3817, 0.809], ["O", 0.2367, 0.8018, 0.608], ["O", 0.9241, 0.4788, 0.7875], ["O", 0.0192, 0.6899, 0.6363], ["Sc", 0.1842, 0.8966, 0.7444], ["O", 0.6965, 0.938, 0.9424], ["O", 0.4644, 0.1646, 0.6647], ["O", 0.2087, 0.1656, 0.8882], ["O", 0.7908, 0.7941, 0.6669], ["Sc", 0.9574, 0.2709, 0.8761], ["Tb", 0.3947, 0.3724, 0.8179], ["O", 0.3381, 0.9665, 0.7286], ["O", 0.3227, 0.4114, 0.8822], ["O", 0.9632, 0.7539, 0.9544], ["O", 0.7615, 0.5783, 0.9427], ["Sc", 0.3289, 0.1128, 0.5066], ["O", 0.0771, 0.2661, 0.9472], ["O", 0.5928, 0.6184, 0.4627], ["O", 0.0297, 0.4574, 0.5898], ["O", 0.9188, 0.4394, 0.8786], ["Tb", 0.5762, 0.6259, 0.803], ["Sc", 0.7355, 0.6624, 0.7089], ["Sc", 0.6788, 0.9054, 0.6341], ["Tb", 0.1014, 0.3773, 0.7686], ["O", 0.1522, 0.068, 0.4785], ["O", 0.5154, 0.2301, 0.751], ["Sc", 0.8477, 0.6561, 0.6128], ["Tb", 0.928, 0.6329, 0.8973], ["O", 0.8877, 0.0427, 0.6774], ["Tb", 0.8701, 0.1403, 0.6116], ["O", 0.4925, 0.336, 0.5933], ["O", 0.5163, 0.9671, 0.7879], ["O", 0.6057, 0.1238, 0.9795], ["O", 0.9622, 0.9549, 0.498], ["Sc", 0.0689, 0.6583, 0.697], ["O", 0.1986, 0.7011, 0.7422], ["O", 0.0269, 0.4826, 0.7045], ["O", 0.4687, 0.7694, 0.5481], ["O", 0.4825, 0.1333, 0.5481], ["O", 0.4429, 0.9757, 0.4832], ["O", 0.5104, 0.5893, 0.6051], ["O", 0.5572, 0.4323, 0.5093], ["Sc", 0.418, 0.7641, 0.6113], ["O", 0.4519, 0.7351, 0.6859], ["O", 0.1696, 0.2863, 0.7043], ["O", 0.2912, 0.7046, 0.8805], ["Sc", 0.2673, 0.3043, 0.9273], ["Tb", 0.1691, 0.3511, 0.5523], ["O", 0.2572, 0.3167, 0.6167], ["Sc", 0.3794, 0.5662, 0.9087], ["O", 0.9914, 0.4342, 0.4999], ["Sc", 0.1129, 0.9108, 0.6362], ["O", 0.4003, 0.4653, 0.4431], ["O", 0.09, 0.0619, 0.7559], ["Sc", 0.6028, 0.2752, 0.5438], ["O", 0.401, 0.7321, 0.7892], ["Sc", 0.3703, 0.4714, 0.6179], ["Sc", 0.8554, 0.8637, 0.5468], ["O", 0.2973, 0.4636, 0.9613], ["Sc", 0.896, 0.65, 0.793], ["O", 0.7625, 0.2847, 0.5042], ["Sc", 0.868, 0.3861, 0.7022], ["O", 0.9353, 0.2591, 0.7407], ["O", 0.293, 0.2899, 0.4963], ["O", 0.7421, 0.0028, 0.5813], ["O", 0.771, 0.6146, 0.8422], ["O", 0.7629, 0.5198, 0.5741], ["Sc", 0.0902, 0.0686, 0.9197], ["O", 0.8591, 0.3587, 0.9708], ["O", 0.4941, 0.6922, 0.953], ["Tb", 0.6436, 0.4278, 0.6315], ["O", 0.6578, 0.7773, 0.7563], ["Tb", 0.6467, 0.7107, 0.9036], ["Tb", 0.3261, 0.1632, 0.7156], ["Tb", 0.1973, 0.1108, 0.8209], ["Sc", 0.5743, 0.4039, 0.7354], ["O", 0.5104, 0.9173, 0.6118], ["O", 0.4289, 0.2359, 0.9516], ["Sc", 0.8862, 0.8878, 0.714], ["O", 0.2374, 0.1224, 0.5603], ["O", 0.9595, 0.2843, 0.6554], ["O", 0.2264, 0.5004, 0.8028], ["O", 0.2138, 0.0171, 0.9613], ["Tb", 0.9068, 0.1221, 0.7903], ["Sc", 0.0164, 0.8753, 0.8422], ["O", 0.7123, 0.8052, 0.5022], ["O", 0.9945, 0.9717, 0.5883], ["Sc", 0.8159, 0.995, 0.8965]]}, "definitions": "The barrier for holes is the channel's valence edge less the insulator's, and that for electrons is the insulator's conduction edge less the channel's. By our own rule, the glass's valence edge passes over one filled level for every 20 anions, which in oxides usually puts it 0.2 to 0.7 eV under the highest, and with nitrogen can put it further. Its conduction edge passes over up to as many empty levels that are spread over fewer than ten atoms.", "run_times": ["r²SCAN and HSE06 on the channel's crystal in our DFT code (8 atoms): 40 s on 16 vCPUs (AMD EPYC).", "melt, quench and vibrations of the glass with PET-MAD, 6 runs (100 atoms): 2,070 to 2,131 s each on 4 vCPUs (Intel Xeon).", "r²SCAN relaxation of the glass in our DFT code, 6 runs (100 atoms): 109 to 478 s each on 16 vCPUs (AMD EPYC).", "levels of the glass in our DFT code, once with HSE06 and twice with dielectric-dependent PBE0, 6 runs (100 atoms): 231 to 417 s each on 16 vCPUs (AMD EPYC, Intel Xeon).", "melt and quench of the insulator on the channel with PET-MAD, 10 runs (229 atoms): 654 to 1,283 s each on 16 vCPUs (AMD EPYC, Intel Xeon).", "r²SCAN relaxation of the stack in our DFT code, 10 runs (229 atoms): 220 to 817 s each on 16 vCPUs (AMD EPYC, Intel Xeon)."]}